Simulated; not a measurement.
{"formula": "Na3Mg2NpO6", "space_group": "C2/m", "property": "Mössbauer parameters", "of": {"nucleus": "237Np"}, "method": {"name": "r²SCAN", "program": "dft", "known_error": "In our tests its isomer shifts missed 6 measured ones by 6 mm/s on average, of a range of 92."}, "notes": ["The parameters are for atoms at rest. They are calculated with harder PAW data than usual. Velocities are for the γ ray of 59.54 keV. They are calculated without the U, on the structure and in the magnetic order that r²SCAN+U gave. The coupling is eQVzz, for the ground level's tabulated quadrupole moment Q of +3886 mb (Stone, IAEA, INDC(NDS)-0833, 2021).", "The isomer shift is against NpAl₂, from the density at the nucleus by a straight line that is fitted to the measured shifts of 6 sites. So few sites, of which only one is in a metal, make the known error itself unsure. The one of Np(VI) was missed by 16 mm/s when it was left out of the fit. We haven't compared this nucleus's calculated couplings with measured ones.", "Spin–orbit coupling is left out, which can move the gradients at and beside Np. In our tests it moved some heavy elements' by next to nothing, and Bi's in Bi₂Se₃ by over half.", "The gradients are those of the magnetic state, whose order, uneven filling of the orbitals or slight distortion can give a site a gradient or an asymmetry that the structure's symmetry forbids.", "The remaining notes are on the crystal's structure and ground state.", "The ground state's moments on neptunium are the spins alone, without the orbital moments that spin–orbit coupling brings. The real moments on neptunium, and their order, may be quite different, or they may vanish.", "With spin–orbit coupling a gap in r²SCAN+U is usually too narrow, so it needn't be nearer the real one than the gap without.", "r²SCAN+U can choose the wrong magnetic order, or give one to a crystal that really has none."], "caution": "The crystal's structure or ground state is in some doubt; see the notes after the results.", "structure": {"cell": {"a": 5.497, "b": 9.509, "c": 5.707, "beta": 108.17}, "sites": [["Na", "2a", 0, 0, 0], ["Na", "4g", 0, 0.3245, 0], ["Mg", "4h", 0, 0.1669, 0.5], ["Np", "2d", 0, 0.5, 0.5], ["O", "4i", 0.235, 0, 0.707], ["O", "8j", 0.2373, 0.3337, 0.7081]], "relaxed_in": "r²SCAN+U (U = 1 eV on Np)", "starting_structure": "a calculated one from the Alexandria database"}, "values": {"sites": {"Np": {"isomer_shift_mm_per_s": -39, "quadrupole_coupling_mm_per_s": null}}}, "ground_state": {"method": "r²SCAN+U", "program": "dft", "energy_above_hull_meV_per_atom": 44, "magnetic_order": "ferromagnetic", "kind_of_order_is_decided_in_this_method": false}, "notes_on_the_results": {"notes": ["At Np the calculation gives a quadrupole coupling eQVzz of +68.15 mm/s, from Vzz = +34.8 at 61° to its shortest bond (to O) and η = 0.34, with Vzz in 10²¹ V/m².", "No quadrupole coupling is given as a value, since the f shell may be partly filled, and this calculation can't be relied on for which of its orbitals are filled.", "No hyperfine field is given, since at Np it usually comes mostly from the 5f electrons' orbital moment, which needs spin–orbit coupling.", "The remaining notes are on the crystal's structure and ground state.", "The magnetic order is undecided, since the lowest states are too close to rank with confidence.", "The electrons with a U may settle in several states, and this is the lowest that a search found in this cell."]}, "run_times": {"this_property": ["r²SCAN single point (12 atoms, 80 k-points, spin-polarised): 18 s on 4 vCPUs (Intel Xeon).", "r²SCAN single point (12 atoms, 256 k-points, spin-polarised): 27 s on 16 vCPUs (Intel Xeon).", "r²SCAN single point with electric field gradients (12 atoms, 256 k-points, spin-polarised, 800 eV cutoff): 51 s on 16 vCPUs (Intel Xeon).", "Together these used 22 vCPU-minutes."]}}